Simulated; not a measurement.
{"formula": "Ni2NbGa", "space_group": "Fm-3m", "property": "surface energy and work function", "of": {"face": "(1 1 0)", "termination": "Ni2NbGa, with Ni2NbGa at 2.10 Å beneath it as cut"}, "method": {"name": "r²SCAN on a slab", "program": "dft", "known_error": "In our r²SCAN tests, work functions were 0.2 eV too low on average and up to 0.7 (37 faces of 16 crystals), and five elements' mean surface energies within 21% of measurement; compounds' are untested."}, "notes": ["The slab has no spin, so any moment that Ni would take up at the face is left out.", "The surface stress is rough: in our test on one face of a metal, it went from 0.8 to 1.9 N/m with the mesh and the thickness.", "The cut breaks 16.1 Nb–Ga (2.97 Å), 16.1 Ni–Ga (2.57 Å), 16.1 Ni–Nb (2.57 Å) and 16.1 Ni–Ni (2.97 Å) bonds per nm², for the two new faces together.", "The slab is bare and stoichiometric. A learned potential (PET-OMat) chose its cut and starting positions, from which r²SCAN relaxed it. A reconstruction may have been missed, and no other thickness was tried.", "The remaining notes are on the crystal's structure and ground state.", "A real form can lie above another if it is made at high pressure or temperature. DFT can also misrank two forms, as r²SCAN puts rutile above anatase, and hcp Co above bcc."], "structure": {"cell": {"a": 5.934}, "sites": [["Ni", "8c", 0.25, 0.25, 0.25], ["Nb", "4a", 0, 0, 0], ["Ga", "4b", 0.5, 0.5, 0.5]], "relaxed_in": "r²SCAN", "starting_structure": "a calculated one from the Materials Project", "slab": {"atoms": 28, "thickness_A": 14.7, "surface_cell": {"a": 4.2, "b": 5.93, "gamma": 90.0}}}, "values": {"surface_energy_J_per_m2": 1.99, "work_function_eV": 4.38, "tensile_surface_stress_averaged_over_directions_N_per_m": 3.1, "outer_atoms_move_out_from_slab_middle_A": {"Ni": -0.15, "Nb": 0.05, "Ga": -0.01}}, "ground_state": {"method": "r²SCAN", "program": "dft", "energy_above_hull_meV_per_atom": 40, "magnetic_order": "none"}, "notes_on_the_results": {"notes": ["The remaining notes are on the crystal's structure and ground state.", "The crystal lies 40 meV per atom above another structure of this formula, one from Alexandria in space group P6_3/mmc."]}, "run_times": {"this_property": ["The learned potential PET-OMat, first guess at the structure, which DFT may not use (4 atoms): 7 s on 4 vCPUs (Intel Xeon).", "The learned potential PET-OMat, screening and relaxations of candidate slabs, 3 runs (at most 112 atoms): from 25 s (1 face) to 76 s (7 faces) on 16 vCPUs (Intel Xeon), summing to 2.2 min.", "r²SCAN relaxation in a fixed cell, 5 runs (cell with vacuum): from 16 s (20 atoms, 81 k-points, 6 steps) to 62 s (40 atoms, 45 k-points, 6 steps) on 16 vCPUs (AMD EPYC), summing to 3.1 min.", "r²SCAN single point, 7 runs: from 16 s (20 atoms, 169 k-points, cell with vacuum) to 70 s (40 atoms, 104 k-points, cell with vacuum) on 16 vCPUs (AMD EPYC), summing to 4.6 min.", "r²SCAN single point, 3 runs (4 atoms): from 35 s (3,211 k-points) to 73 s (4,030 k-points) on 4 vCPUs (AMD EPYC), summing to 2.5 min.", "Together these used 2.8 vCPU-hours.", "These runs were for 5 cuts of its faces together."]}}